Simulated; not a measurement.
{"formula": "Sc2Hf4C3S3", "space_group": "C2/c", "property": "electric field gradients and quadrupole couplings", "method": {"name": "r²SCAN", "program": "dft", "known_error": "In our tests on 74 crystals, 83 quadrupole couplings of various elements lay typically 10% from the measured ones, and within 25% four times in five, though small ones can be far off."}, "notes": ["The gradients are for atoms at rest. Vzz is the tensor's principal value of largest size. A coupling is the size of eQVzz/h, for the isotope's tabulated quadrupole moment Q (Stone, IAEA, INDC(NDS)-0833, 2021). A site's number counts its element's sites in the structure's order.", "Spin–orbit coupling is left out, which can move the gradients at and beside Hf. In our tests it moved some heavy elements' by next to nothing, and Bi's in Bi₂Se₃ by over half."], "values": {"sites": {"Sc": {"Vzz_1e21_V_per_m2": -0.38, "asymmetry": 0.12, "Vzz_axis": "towards a neighbouring C", "isotope": "45Sc", "quadrupole_coupling_size_MHz": 2.05, "highest_NQR_line_MHz": 0.438}, "Hf1": {"Vzz_1e21_V_per_m2": 3.81, "asymmetry": 0.51, "isotope": "177Hf", "quadrupole_coupling_size_MHz": 311, "highest_NQR_line_MHz": 64.8}, "Hf2": {"Vzz_1e21_V_per_m2": 3.88, "asymmetry": 0.56, "isotope": "177Hf", "quadrupole_coupling_size_MHz": 316, "highest_NQR_line_MHz": 65.6}, "C1": {"Vzz_1e21_V_per_m2": 0.7, "asymmetry": 0.43}, "C2": {"Vzz_1e21_V_per_m2": 0.48, "asymmetry": 0.79}, "S1": {"Vzz_1e21_V_per_m2": 2.69, "asymmetry": 0.65, "isotope": "33S", "quadrupole_coupling_size_MHz": 4.51, "highest_NQR_line_MHz": 2.41}, "S2": {"Vzz_1e21_V_per_m2": 2.81, "asymmetry": 0.6, "isotope": "33S", "quadrupole_coupling_size_MHz": 4.72, "highest_NQR_line_MHz": 2.5}}}, "structure": {"cell": {"a": 10.183, "b": 5.884, "c": 12.463, "beta": 105.85}, "sites": [["Sc", "8f", 0.0465, 0.0814, 0.8967], ["Hf", "8f", 0.1164, 0.4119, 0.0994], ["Hf", "8f", 0.2191, 0.4192, 0.4006], ["C", "4c", 0.25, 0.25, 0], ["C", "8f", 0.0851, 0.2552, 0.5], ["S", "4e", 0, 0.5819, 0.25], ["S", "8f", 0.1675, 0.0842, 0.2504]], "relaxed_in": "r²SCAN", "starting_structure": "a calculated one from the Open Quantum Materials Database"}, "ground_state": {"method": "r²SCAN", "program": "dft", "energy_above_hull_meV_per_atom": 42, "magnetic_order": "none"}, "notes_on_the_results": {"notes": ["Among the atoms of Sc, Vzz lies along 2 different directions.", "At Hf1, Hf2, C1, C2, S1 and S2, a coarser mesh of k-points may change the gradient by up to a quarter, or by 0.04 × 10²¹ V/m² where it is small."]}, "run_times": {"this_property": ["r²SCAN single point with electric field gradients, 2 runs (24 atoms): 30 s (240 k-points) and 58 s (540 k-points) on 16 vCPUs (Intel Xeon)."]}}